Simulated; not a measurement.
{"formula": "Sr3LaRh8", "space_group": "R3m", "property": "Bader charges", "method": {"name": "r²SCAN, with Bader's analysis of the density", "program": "our DFT code", "known_error": "In our tests on over 100 crystals, our DFT code's and VASP's mean charges of an element differed by 0.01 e in the median, and by about 0.3 e at most, in perchlorates, where our DFT code's match a calculation with all the electrons."}, "notes": ["A Bader charge is not an oxidation state: in a salt it's usually smaller, and in an alloy it also counts how the atoms share the space.", "Our own script averages the atoms' charges, and gives any maximum of the density on a bond between two like atoms of a non-metal or metalloid to those atoms.", "Electrons between the atoms, as in an electride, count as an atom's unless the density has a maximum there."], "values": {"mean_charges_e": {"Sr": 1.28, "La": 1.44, "Rh": -0.66}, "mean_basin_volumes_Å3": {"Sr": 16.4, "La": 20.0, "Rh": 19.7}}, "structure": {"cell": {"a": 5.438, "c": 26.561}, "sites": [["Sr", "3a", 0, 0, 0], ["Sr", "3a", 0, 0, 0.1241], ["Sr", "3a", 0, 0, 0.4971], ["La", "3a", 0, 0, 0.6234], ["Rh", "3a", 0, 0, 0.3111], ["Rh", "3a", 0, 0, 0.8111], ["Rh", "9b", 0.1661, 0.8339, 0.8953], ["Rh", "9b", 0.1675, 0.8325, 0.3935]], "relaxed_in": "r²SCAN", "starting_structure": "a calculated one from the Alexandria database"}, "ground_state": {"method": "r²SCAN", "program": "our DFT code", "energy_above_hull_meV_per_atom": 2, "magnetic_order": "none"}, "run_times": {"this_property": ["Our DFT code, r²SCAN single point with Bader charges (12 atoms, 500 k-points): 55 s on 4 vCPUs (AMD EPYC)."]}}